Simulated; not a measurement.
{"formula": "NaFeCl4", "space_group": "P2_12_12_1", "property": "a calculation that gave no result", "of": {"calculation": "magnetocrystalline anisotropy", "settings": {"functional": "r2SCAN", "self-consistent": false}}, "method": {"name": "magnetocrystalline anisotropy, for the crystal as relaxed in r²SCAN+U+rVV10 (U = 2.5 eV on Fe)", "program": "dft"}, "notes": ["The remaining notes are on the crystal's structure and ground state.", "In our tests on five chlorides and bromides, the gap in r²SCAN with a U was up to 1.5 eV too narrow.", "r²SCAN+U+rVV10 can choose the wrong magnetic order, or give one to a crystal that really has none."], "caution": "The crystal's structure or ground state is in some doubt; see the notes after the results.", "structure": {"cell": {"a": 6.182, "b": 9.68, "c": 10.032}, "sites": [["Na", "4a", 0.0566, 0.0398, 0.1346], ["Fe", "4a", 0.0304, 0.7389, 0.7878], ["Cl", "4a", 0.14, 0.5586, 0.9034], ["Cl", "4a", 0.1695, 0.7327, 0.5849], ["Cl", "4a", 0.1732, 0.9277, 0.8786], ["Cl", "4a", 0.1715, 0.7572, 0.2137]], "relaxed_in": "r²SCAN+U+rVV10 (U = 2.5 eV on Fe)", "starting_structure": "a measured one from the Crystallography Open Database"}, "ground_state": {"method": "r²SCAN+U+rVV10", "program": "dft", "energy_above_hull_meV_per_atom": 12, "magnetic_order": "antiferromagnetic"}, "notes_on_the_results": {"notes": ["The anisotropy is not settled, since the spins' response to spin–orbit coupling comes out unstable. An unstable response may be the method's fault, or the calculated collinear order may be no minimum.", "The remaining notes are on the crystal's structure and ground state.", "Its volume ends 5% smaller than in the measured structure from which it began, which is beyond the usual error."]}, "run_times": {"this_calculation": ["r²SCAN single point with force-theorem magnetic anisotropy, stopped by an error, 3 runs (24 atoms, 16 k-points, spin-polarised): 2.0 to 2.7 min each on 16 vCPUs (AMD EPYC), summing to 6.8 min."]}}